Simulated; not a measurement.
{"formula": "Sn3O4", "space_group": "P4_2/mbc", "property": "point defect", "of": {"defect": "N on O's site", "site": ["O", "8h", 0.1002, 0.6246, 0]}, "method": {"name": "HSE06 supercell at one k-point, with the atoms held where r²SCAN left them after a search in PBEsol, and corrected for its size", "program": "VASP 6.6.1, with our DFT code for the band gap and the permittivities, and pydefect 0.10.1 for the correction", "known_error": "Only two deep acceptors' levels were checked, which were 0.06 and 0.13 eV deeper than measured; it binds localised holes less deeply than our study in r²SCAN, by up to 2 eV in the widest gaps."}, "notes": ["Charges from +1 to −1 were calculated, in a supercell of 56 atoms whose images lie 10.7 Å apart. There, at one mean-value k-point, away from Γ, VASP relaxed eleven defect structures with PBEsol, and then, with r²SCAN, the best at each charge that the defect held. A relaxation stops, often at its first step in the second functional, once it is predicted to gain under 4 meV more in the first or 8 meV in the second, and that gain is counted. One that runs out of steps may have up to 50 meV left. The size correction (after Kumagai and Oba) uses a static permittivity of 11.0 to 14.0 by axis. Of two sites it is on the one that is lowest at a charge of −1, by 0.42 eV in PBEsol. Its other charges were started only there, and on another site its levels may differ.", "VASP then ran HSE06 on three of the defect's structures and on the perfect cell, with the atoms held. Those are the states that were stable in r²SCAN or might become so, and the hybrid hasn't tested any other charge. The valence-band top is the perfect cell's highest level, moved by r²SCAN's step from its k-point to the true top, and the gap of 2.4 eV is HSE06's by our DFT code. These values leave out spin–orbit coupling, which hardly changes the ground state's gap.", "Only the nearest neighbours are listed, so longer bonds may be left out.", "The remaining notes are on the crystal's structure and ground state.", "The gap in r²SCAN is typically 20 to 30% too narrow, by our tests."], "values": {"host_band_gap_eV": 2.35, "stable_charges": [0, -1], "further_charges_may_be_stable": true, "transition_levels": [{"charges": "0/-1", "above_valence_band_eV": 0.45, "below_conduction_band_eV": 1.9}]}, "structure": {"cell": {"a": 8.678, "c": 6.222}, "sites": [["Sn", "4d", 0, 0.5, 0.25], ["Sn", "8h", 0.1482, 0.1657, 0], ["O", "8g", 0.3314, 0.8314, 0.25], ["O", "8h", 0.1002, 0.6246, 0]], "relaxed_in": "r²SCAN", "starting_structure": "a guess, made by putting other elements into another crystal's structure, and relaxing or resizing it with learned potentials"}, "ground_state": {"method": "r²SCAN", "program": "our DFT code", "energy_above_hull_meV_per_atom": 38, "magnetic_order": "none"}, "notes_on_the_results": {"notes": ["As the Fermi level rises through the gap, the defect's charge goes from 0 to −1. (0/−1) lies 0.45 eV above the valence-band top and 1.90 eV below the conduction-band bottom. No positive state was found to be stable in the gap (but no starting structure put a second hole into the first one's distortion).", "Counting from the valence-band top, the study from r²SCAN's energies, in the same gap, has (0/−1) at 0.69 eV. That study's energy at a charge of 0 isn't plain r²SCAN's, whose self-interaction tends to spread a carrier. The trapped hole's energy is taken from its orbital, as calculated in the same structure without that carrier.", "At a charge of −1, it has 4 Sn at 2.09 to 2.42 Å, where O had 3 Sn at 2.08 to 2.21 Å. At a charge of 0, with one unpaired electron and 36% of the atoms' spin on one Sn, it has 4 Sn at 2.11 to 2.34 Å, where O had 3 Sn at 2.08 to 2.21 Å, and lies 0.3 Å off the site.", "With self-interaction taken out, the study in r²SCAN traps a hole 0.69 eV from the valence-band top, at a charge of 0. Methods can differ by half an eV or more on such a carrier, even on one structure."]}, "run_times": {"this_property": ["Our DFT code, r²SCAN single point (28 atoms, 24 k-points): 18 s on 4 vCPUs (AMD EPYC).", "Our DFT code, HSE06 single point with band energies (28 atoms, 36 k-points, bands at 1 k-point): 2.6 min on 16 vCPUs (AMD EPYC).", "Our DFT code, r²SCAN single point with band energies (28 atoms, 54 k-points, bands at 4 k-points): 30 s on 4 vCPUs (AMD EPYC).", "Our DFT code, r²SCAN DFPT Γ-point phonons, permittivity and Born charges with their ground state (28 atoms, 45 k-points, further k-points of its own for the field's response): 2.0 min on 16 vCPUs (AMD EPYC).", "pydefect, finite-size charge corrections, 19 runs: 2 to 3 s each on 4 vCPUs, summing to 47 s.", "Its runs, timed or not, include those on the perfect crystal, and the semilocal search for the defect's structures."]}}